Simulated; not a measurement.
{"formula": "NaAu(IO3)4", "space_group": "P1", "property": "point defect", "of": {"defect": "N on O's site", "site": ["O", "1a", 0.1112, 0.7863, 0.2296]}, "method": {"name": "r²SCAN supercell at one k-point, searched from several starting structures in PBEsol, corrected for its size, and set against HSE06's band edges", "program": "VASP 6.6.1, with our DFT code for the band edges and the permittivity, and pydefect 0.10.1 for the correction", "known_error": "Twenty-four acceptors' levels were 0.26 eV from measured ones on average, and mostly too deep; formation energies were 0.5 eV off for Schottky and Frenkel pairs, nearly all in halides, and a like calculation of neutral oxygen vacancies was 0.8 eV off."}, "notes": ["Only the nearest neighbours are listed, so longer bonds may be left out.", "The remaining notes are on the crystal's structure and ground state.", "A real form can lie above another if it is made at high pressure or temperature. DFT can also misrank two forms, as r²SCAN puts rutile above anatase, and hcp Co above bcc.", "In our tests on compounds of Rh, Ir, Pd, Pt or Au with oxygen or a halogen, the gap in r²SCAN was typically 30 to 50% narrower than HSE06's, which may itself be too wide."], "caution": "Some of these results are doubtful; see the notes after them.", "structure": {"cell": {"a": 5.56, "b": 7.022, "c": 8.223, "alpha": 106.17, "beta": 95.71, "gamma": 110.17}, "sites": [["Na", "1a", -0.0083, -0.007, 0.0094], ["Au", "1a", 0.2297, 0.0044, 0.464], ["I", "1a", 0.3263, 0.6311, 0.1607], ["I", "1a", 0.331, 0.7065, 0.6967], ["I", "1a", 0.6397, 0.3518, 0.8476], ["I", "1a", 0.708, 0.3058, 0.3309], ["O", "1a", 0.0369, 0.382, 0.0881], ["O", "1a", 0.089, 0.7833, 0.5749], ["O", "1a", 0.1112, 0.7863, 0.2296], ["O", "1a", 0.1803, 0.7228, 0.8811], ["O", "1a", 0.3134, 0.233, 0.691], ["O", "1a", 0.3508, 0.2209, 0.3452], ["O", "1a", 0.4657, 0.6452, 0.3725], ["O", "1a", 0.4893, 0.3127, 0.0283], ["O", "1a", 0.6051, 0.9645, 0.7715], ["O", "1a", 0.6492, 0.6214, 0.8821], ["O", "1a", 0.7081, 0.046, 0.221], ["O", "1a", 0.8456, 0.3395, 0.5509]], "relaxed_in": "r²SCAN", "starting_structure": "a measured one from the Crystallography Open Database"}, "values": {"stable_charges": null, "transition_levels": null, "formation_energy_with_fermi_level_at_valence_band_top_eV": null, "formation_energy_with_fermi_level_in_mid_gap_eV": null}, "ground_state": {"method": "r²SCAN", "program": "our DFT code", "energy_above_hull_meV_per_atom": 7, "magnetic_order": "none"}, "notes_on_the_results": {"notes": ["Charges from +3 to −1 were calculated, in a supercell of 72 atoms whose images lie 10.4 Å apart. There, at one mean-value k-point, away from Γ, VASP relaxed 20 defect structures with PBEsol, and then, with r²SCAN, the best at each charge that the defect held. A relaxation stops, often at its first step in the second functional, once it is predicted to gain under 4 meV more in the first or 8 meV in the second, and that gain is counted. One that runs out of steps may have up to 50 meV left. The size correction (after Kumagai and Oba) uses a static permittivity of 7.1 to 10.3 by axis. Of three sites it is on the one that is lowest at a charge of −1, by 0.43 and 0.59 eV in PBEsol. Its other charges were started only there, and on another site its levels may differ. Of the twelve sites that O has, only three were calculated.", "The band edges are HSE06's, by our DFT code, 3.6 eV apart. Aligned by the mean electrostatic potential, HSE06's valence-band top lies 0.65 eV below r²SCAN's, and its conduction-band bottom 0.41 eV above r²SCAN's, whose gap is 2.53 eV with the supercell's settings. These values leave out spin–orbit coupling, which hardly changes the ground state's gap. Unless it is said below, a deep level stays put while those edges move, so its depth changes by that edge's shift.", "The defect's levels aren't settled, since at a charge of +1 the whole cell rearranged. Started from the same rearrangement, the perfect supercell gains nothing that matters in PBEsol, so the rearrangement is the defect's own, and reaches too far for this cell.", "The study goes on without counting those runs of the defect, so none of the numbers below is settled. As the Fermi level rises through the gap, the defect's charge goes from +3 to +2, then 0, then −1. (+3/+2) lies 0.90 eV above the valence-band top and 2.69 eV below the conduction-band bottom. (+2/0) lies 1.78 eV above the valence-band top and 1.81 eV below the conduction-band bottom. It takes more than one electron at once (negative U), and there the charge +1 lies 0.17 eV higher. (0/−1) lies 2.37 eV above the valence-band top and 1.22 eV below the conduction-band bottom. A missing state could only deepen the acceptor level.", "At a charge of −1, it has 1 I at 1.90 Å and 1 Au at 1.97 Å, where O had 1 I at 1.91 Å and 1 Au at 1.98 Å, and lies 0.3 Å off the site. At a charge of 0, with one unpaired electron and 80% of the atoms' spin on one N, it has 1 Au at 1.94 Å and 1 I at 2.03 Å, where O had 1 I at 1.91 Å and 1 Au at 1.98 Å. At a charge of +2, with one unpaired electron and 68% of the atoms' spin on one N and two O, it has 1 O at 1.20 Å and 1 Au at 2.04 Å, where O had 1 I at 1.91 Å and 1 Au at 1.98 Å (of which 1 I is now 2.42 Å away), and lies 0.6 Å off the site, and one I atom has moved 1.5 Å away from the defect's site. At a charge of +3, it has 1 O at 1.17 Å and 1 Au at 2.04 Å, where O had 1 I at 1.91 Å and 1 Au at 1.98 Å (of which 1 I is now 2.40 Å away), and lies 0.9 Å off the site, and one I atom has moved 1.7 Å away from the defect's site.", "Formation energy, not settled: 4.64 eV with the Fermi level in mid-gap (0.18 eV at the valence-band top and 3.42 eV at the conduction-band bottom), with chemical potentials, counted from the elements at 0 K, of −1.10 eV for N and 0.00 eV for O, in equilibrium with solid Au₂O₃ from the Materials Project, solid NaIO₃ from the Materials Project and solid NaNO₃ from the Materials Project. By these energies the crystal can't form from I₂ and O₂ at 1000 K and 1 bar (−1.06 eV for I and −1.10 eV for O), so the growth that needs the least of those gases is taken, whether or not it is the best.", "At a charge of −1 the defect can capture a hole from the valence-band top, which frees 2.37 eV. Its luminescence isn't settled, since its levels aren't, so these numbers are only for information. The atoms then move, by 5.0 amu^½ Å in mass-weighted distance, and give 0.83 eV to phonons, so the emission peaks at 1.55 eV. Of that relaxation, 0.25 eV is the correction for the cell's size, mostly for the ions' polarisation beyond it. The motion and its forces are only those within the cell. By the forces that set off that motion, the phonons' mean energy is 52 meV, and so the Huang–Rhys factor is 16. That makes the band 0.49 eV wide at half its height in the cold, and 0.56 eV at 300 K. The two states' parabolas cross 0.72 eV up, which is the classical barrier to capture without light. Any error in HSE06's gap passes into these energies.", "At a charge of +3 and +1 at least one starting structure didn't settle, or rearranged the whole cell, and is left out.", "These further numbers aren't settled. Another state at a charge of +1 isn't counted, since the whole cell rearranged. If it is counted, then by r²SCAN's own states, at +3, +2, +1, 0 and −1, (+2/+1) lies 1.41 eV above the valence-band top, and (+1/0) lies 1.44 eV below the conduction-band bottom. The formation energy in mid-gap is then 4.28 eV, under the conditions of growth that favour the defect most.", "The remaining notes are on the crystal's structure and ground state.", "The crystal lies 7 meV per atom above another structure of this formula, a measured one (COD 4336341) in space group P2_1/c."]}, "run_times": {"this_property": ["Our DFT code, r²SCAN single point (18 atoms, 48 k-points): 43 s on 4 vCPUs (Intel Xeon).", "Our DFT code, HSE06 single point with band energies (18 atoms, 48 k-points, bands at 5 k-points): 3.5 min on 16 vCPUs (AMD EPYC).", "Our DFT code, r²SCAN single point with band energies (18 atoms, 72 k-points, bands at 4 k-points): 12 s on 16 vCPUs (AMD EPYC).", "Our DFT code, r²SCAN DFPT Γ-point phonons, permittivity and Born charges with their ground state (18 atoms, 60 k-points, further k-points of its own for the field's response): 1.8 min on 16 vCPUs (AMD EPYC).", "pydefect, finite-size charge corrections, 23 runs: 2 to 4 s each on 4 vCPUs (AMD EPYC), summing to 72 s.", "Its runs, timed or not, include those on the perfect crystal, and any on an element, but not those behind its hull of competing phases."]}}